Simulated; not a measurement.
{"formula": "SiAs", "space_group": "C2/m", "property": "point defect", "of": {"defect": "S on As's site", "site": ["As", "4i", 0.0383, 0, 0.322]}, "method": {"name": "r²SCAN+rVV10 supercell at one k-point, searched from several starting structures in PBEsol, corrected for its size, and set against HSE06's band edges", "program": "VASP 6.6.1, with our DFT code for the band edges and the permittivity, and pydefect 0.10.1 for the correction", "known_error": "Twenty donors' levels were 0.15 eV from measured ones on average, but the seven deeper than 0.1 eV were 0.4 off and the worst 1.4; formation energies were 0.5 eV off for Schottky and Frenkel pairs, nearly all in halides, and a like calculation of neutral oxygen vacancies was 0.8 eV off."}, "notes": ["Only the nearest neighbours are listed, so longer bonds may be left out.", "The remaining notes are on the crystal's structure and ground state.", "The gap in r²SCAN+rVV10 is typically 20 to 30% too narrow, by our tests."], "caution": "Some of these results are doubtful; see the notes after them.", "values": {"host_band_gap_eV": 1.52, "stable_charges": [1, -1], "transition_levels": [{"charges": "+1/-1", "above_valence_band_eV": 1.03, "below_conduction_band_eV": 0.49}], "formation_energy_with_fermi_level_at_valence_band_top_eV": {"+1": 0.4, "0": 1.79, "-1": 2.46}, "formation_energy_with_fermi_level_in_mid_gap_eV": 1.16, "growth_for_these_energies": {"favours_the_defect": "most", "chemical_potentials_from_elements_at_0_K_eV": {"S": -1.13, "As": -0.23}, "in_equilibrium_with": ["elemental Si", "solid SiS₂ from the Materials Project"]}}, "structure": {"cell": {"a": 16.235, "b": 3.67, "c": 9.63, "beta": 107.04}, "sites": [["Si", "4i", 0.0665, 0, 0.0901], ["Si", "4i", 0.2629, 0, 0.7063], ["Si", "4i", 0.368, 0, 0.5853], ["As", "4i", 0.0383, 0, 0.322], ["As", "4i", 0.3342, 0, 0.3282], ["As", "4i", 0.3496, 0, 0.9524]], "relaxed_in": "r²SCAN+rVV10", "starting_structure": "a calculated one from the Open Quantum Materials Database"}, "ground_state": {"method": "r²SCAN+rVV10", "program": "our DFT code", "energy_above_hull_meV_per_atom": 0, "magnetic_order": "none"}, "notes_on_the_results": {"notes": ["Charges from +1 to −1 were calculated, in a supercell of 48 atoms whose images lie 9.8 Å apart. There, at one mean-value k-point, away from Γ, VASP relaxed eleven defect structures with PBEsol, and then, with r²SCAN+rVV10, the best at each charge that the defect held. A relaxation stops, often at its first step in the second functional, once it is predicted to gain under 4 meV more in the first or 8 meV in the second, and that gain is counted. One that runs out of steps may have up to 50 meV left. The size correction (after Kumagai and Oba) uses a static permittivity of 7.7 to 11.7 by axis. Of three sites it is on the one that is lowest at a charge of +1, by 0.00 and 0.01 eV in PBEsol. Its other charges were started only there, and on another site its levels may differ.", "Aligned by the mean electrostatic potential, HSE06's valence-band top lies 0.18 eV below r²SCAN+rVV10's, and its conduction-band bottom 0.20 eV above r²SCAN+rVV10's, whose gap is 1.15 eV with the supercell's settings. Unless it is said below, a deep level stays put while those edges move, so its depth changes by that edge's shift.", "The level (+1/−1) takes more than one electron at once (negative U), and there the charge 0 lies 0.36 eV higher.", "At a charge of +1, it has 3 Si at 2.30 Å, where As had 3 Si at 2.39 Å, and lies 0.4 Å off the site. At a charge of −1, it has 2 Si at 2.18 Å, where As had 3 Si at 2.39 Å (of which 1 Si is now 3.32 Å away), and lies 0.4 Å off the site, and one Si atom has moved 1.0 Å away from the defect's site.", "At a charge of 0 the defect can capture an electron from the conduction-band bottom, which frees 0.86 eV. Its luminescence isn't settled, since with the atoms held the charge of −1 didn't stay on the defect, so these numbers are only for information. The atoms then move, by 5.7 amu^½ Å in mass-weighted distance, and give 0.71 eV to phonons, so the emission peaks at 0.15 eV. By the forces that set off that motion, the phonons' mean energy is 7 meV, and so the Huang–Rhys factor is 96. That makes the band 0.17 eV wide at half its height in the cold, and 0.45 eV at 300 K. The two states' parabolas cross 0.01 eV up, which is the classical barrier to capture without light. Any error in HSE06's gap passes into these energies. This capture is at the level (0/−1), 0.67 eV above the valence-band top and 0.86 eV below the conduction-band bottom. That isn't among the levels above, since the state at a charge of 0 misses being stable by 0.36 eV where it comes nearest. In that state, with one unpaired electron and 50% of the atoms' spin on four Si, it has 3 Si at 2.28 to 2.31 Å, where As had 3 Si at 2.39 Å, and lies 0.4 Å off the site."]}, "run_times": {"this_property": ["Our DFT code, r²SCAN single point, 2 runs (12 atoms): 6 s (36 k-points) and 26 s (144 k-points) on 4 vCPUs (Intel Xeon).", "Our DFT code, r²SCAN single point with band energies, 5 runs (12 atoms): from 7 s (36 k-points, bands at 15 k-points) to 22 s (36 k-points, bands at 90 k-points) on 4 vCPUs, summing to 61 s.", "Our DFT code, HSE06 single point with band energies (12 atoms, 60 k-points, bands at 4 k-points): 1.9 min on 16 vCPUs (AMD EPYC).", "Our DFT code, r²SCAN DFPT Γ-point phonons, permittivity and Born charges with their ground state (12 atoms, 96 k-points, further k-points of its own for the field's response): 77 s on 16 vCPUs (AMD EPYC).", "pydefect, finite-size charge corrections, 12 runs: 2 s each on 4 vCPUs (AMD EPYC), summing to 24 s.", "Its runs, timed or not, include those on the perfect crystal, and any on an element, but not those behind its hull of competing phases."]}}